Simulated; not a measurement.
{"formula": "CeZnGeO", "space_group": "P4/nmm", "property": "magnetic ground state among collinear orders", "method": {"name": "r²SCAN", "program": "dft", "known_error": "On compounds of Ce, Yb and the actinides in our tests, it told rightly whether a magnet has a net moment or is an antiferromagnet in 29 of 41, and gave moments to 30 of 43 that have no magnetic order. Its competing phases and elements may have used any of our builds. Put on one zero, their energies agreed within 0.13 meV per atom in nine of ten, but about one magnetic run in fifty ended in another state."}, "notes": ["The moments are spins alone, and a site's is that within a sphere whose radius is about 0.4 of its atom's shortest bond.", "r²SCAN leaves the 4f electron of trivalent Ce at the Fermi level, which can make an insulator a metal. A partly filled 4f shell has several states in r²SCAN, and a calculation can end in one that is up to 0.1 eV per atom above the lowest.", "r²SCAN can give a metal moments that are too large, or that the real one lacks, and can choose the wrong order.", "The moment on Ce is the spin alone, without the orbital moment, which opposes the spin and is usually larger."], "caution": "Some of these results are doubtful; see the notes after them.", "values": {"magnetic_order": "antiferromagnetic", "kind_of_order_is_decided_in_this_method": true, "net_moment_μB_per_formula_unit": 0.0, "site_moments_μB": {"Ce": [0.49, -0.49], "Ge": [0.03, -0.03]}, "list_of_orders": [{"order": "the ground state's order (spins opposed in all of the Ce–Ce pairs at 3.73 Å, none at 3.98 Å and all at 6.94 Å)", "energy_meV_per_magnetic_atom": -13.6}, {"order": "spins opposed in none of the Ce–Ce pairs at 3.73 Å, none at 3.98 Å and all at 6.94 Å", "energy_meV_per_magnetic_atom": -12.4}, {"order": "spins opposed in half of the Ce–Ce pairs at 3.73 Å, half at 3.98 Å and half at 6.94 Å", "energy_meV_per_magnetic_atom": -5.7}, {"order": "spins opposed in 1/4 of the Ce–Ce pairs at 3.73 Å, half at 3.98 Å and 1/4 at 6.94 Å", "energy_meV_per_magnetic_atom": -5.4}, {"order": "parallel spins", "energy_meV_per_magnetic_atom": 0}]}, "structure": {"origin_choice": 2, "cell": {"a": 3.985, "c": 8.784}, "sites": [["Ce", "2c", 0.25, 0.25, 0.3608], ["Zn", "2a", 0.75, 0.25, 0], ["Ge", "2c", 0.25, 0.25, 0.8194], ["O", "2b", 0.75, 0.25, 0.5]], "relaxed_in": "r²SCAN", "starting_structure": "a calculated one from the Alexandria database"}, "ground_state": {"method": "r²SCAN", "program": "dft", "energy_above_hull_meV_per_atom": 0}, "notes_on_the_results": {"notes": ["By their coarse meshes of k-points, the list's energies can be several meV off.", "One compound that might be among its lowest competing phases, Ce₁₆O₂₇ (from the Materials Project, space group P1, with 86 atoms in its primitive cell), went uncalculated, so the energy above the hull may be too low.", "Spins are opposed in all of the Ce–Ce pairs at 3.73 Å and in none at 3.98 Å. The spins form alternating (001) layers, 2.5 to 6.3 Å apart.", "This is the lowest state found from eight collinear starts. The list's distances and energies, per Ce, are from rougher runs with fewer k-points, on the structure relaxed from parallel spins. With the full k-points, and relaxed only where that promised a gain, this state lies 12.9 meV per Ce below parallel spins. Relaxing this order promised next to no gain, so its structure is the one to which the parallel start relaxed. The list leaves out further states, from −2.9 up."]}}